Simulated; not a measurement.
{"formula": "C2H9N4NaO3S", "space_group": "P-1", "property": "effective masses", "method": {"name": "r²SCAN+rVV10 without spin–orbit coupling or phonons, as the bare bands' conductivity masses, averaged over each edge's carriers at 300 K", "program": "The DFT code and BoltzTraP2 26.3.1"}, "notes": ["A carrier's mass is the harmonic mean over directions.", "The distance to the next band is the least at one k-point, among the states within 0.1 eV of the edge.", "A density-of-states mass gives the effective density of states at 300 K, and can lie under the conductivity mass where a band isn't parabolic.", "Values are capped at 50 mₑ. A heavier mass is only rough, and the interpolation's noise can make it far too light.", "Coordinates of k are in the reciprocal axes of the conventional cell.", "The remaining notes are on the crystal's structure and ground state.", "The gap in r²SCAN+rVV10 is typically 20 to 30% too narrow, by our tests."], "caution": "Some of these results are doubtful; see the notes after them.", "values": {"electron_mass_mₑ": 10, "electron_masses_by_direction_mₑ": {"at 8° from a": 4.4, "at 10° from b": 24, "at 10° from the normal to the ab plane": 44}, "electron_density_of_states_mass_mₑ": 8.2, "effective_density_of_conduction_states_at_300_K_per_cm3": 5.9e+20, "conduction_bottom_at": "zone-boundary point k = (0, 0, 0.5)", "distance_to_the_next_conduction_band_eV": 0.25, "hole_mass_mₑ": 6.5, "hole_masses_by_direction_mₑ": {"at 8° from [101]": 2.5, "at 16° from [10−1]": 18, "at 5° from the normal to the ac plane": "over 50"}, "hole_density_of_states_mass_mₑ": 13, "effective_density_of_valence_states_at_300_K_per_cm3": 1.2e+21, "valence_top_at": "zone-boundary point k = (0, 0.5, 0)", "distance_to_the_next_valence_band_eV": 0.0}, "structure": {"cell": {"a": 6.281, "b": 6.847, "c": 9.462, "alpha": 104.78, "beta": 95.85, "gamma": 97.24}, "sites": [["Na", "2i", 0.2335, 0.3918, 0.0243], ["C", "2i", 0.2591, 0.6594, 0.5324], ["C", "2i", 0.3096, 0.0354, 0.6666], ["O", "2i", 0.1056, 0.2652, 0.2092], ["O", "2i", 0.1254, 0.7196, 0.114], ["O", "2i", 0.4021, 0.5498, 0.857], ["N", "2i", 0.218, 0.9423, 0.4253], ["N", "2i", 0.2388, 0.139, 0.4722], ["N", "2i", 0.2626, 0.8742, 0.5442], ["N", "2i", 0.2952, 0.203, 0.6191], ["H", "2i", -0.0311, 0.1713, 0.1764], ["H", "2i", 0.1314, 0.7794, 0.2198], ["H", "2i", 0.1419, 0.6101, 0.5987], ["H", "2i", 0.1698, 0.2273, 0.2945], ["H", "2i", 0.2143, 0.5755, 0.4167], ["H", "2i", 0.2494, 0.8015, 0.0922], ["H", "2i", 0.3617, 0.4444, 0.7622], ["H", "2i", 0.3825, 0.6801, 0.8378], ["H", "2i", 0.4198, 0.6354, 0.573], ["S", "2i", 0.371, 0.0199, 0.8425]], "relaxed_in": "r²SCAN+rVV10", "starting_structure": "a measured one from the Crystallography Open Database"}, "ground_state": {"method": "r²SCAN+rVV10", "program": "dft", "energy_above_hull_meV_per_atom": 165, "magnetic_order": "none"}, "notes_on_the_results": {"notes": ["Holes, whose edge lies at the zone-boundary point k = (0, 0.5, 0): 2.48 mₑ at 8° from [101], 18.5 at 16° from [10−1] and 130 at 5° from the normal to the ac plane, with a harmonic mean of 6.46. Their density-of-states mass, with all bands and valleys, is 12.9 mₑ. At the edge's own wavevector, the next band lies 0.19 eV lower. Among the states within 0.1 eV of the edge, that vertical distance falls to zero.", "The remaining notes are on the crystal's structure and ground state.", "Its volume ends 7% smaller than in the measured structure from which it began. The calculation leaves out thermal and zero-point expansion."], "on_the_method": {"known_error": "We have no test on bands as narrow as its electrons' and holes', whose masses depend strongly on the functional, and whose real carriers often hop as small polarons."}}, "run_times": {"this_property": ["r²SCAN+rVV10 single point with band energies, 6 runs (40 atoms, 30 k-points): from 7 s (bands at 1 k-point) to 28 s (bands at 320 k-points) on 16 vCPUs (AMD EPYC), summing to 1.9 min.", "BoltzTraP2, band interpolation and Boltzmann transport (40 atoms, 6 bands, 592 irreducible k-points): 7 s on 4 vCPUs (AMD EPYC).", "Together these used 32 vCPU-minutes."]}}